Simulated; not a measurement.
{"formula": "BaAl2Te4", "space_group": "I422", "property": "spin–orbit splittings at the band edges", "method": {"name": "r²SCAN with spin–orbit coupling", "program": "dft", "known_error": "In our tests on 11 semiconductors with no atom heavier than tellurium, r²SCAN's split-off energies were typically 5% under the measured ones (in Carrier and Wei, arXiv:cond-mat/0403409), while its gaps are usually too narrow, and its spin splittings have had only one test against measurement (Sakano et al., arXiv:1205.3005)."}, "notes": ["The bands, and so the gap, were made self-consistent with spin–orbit coupling, with no atom moved.", "Coordinates of k are in the reciprocal axes of the conventional cell.", "The remaining notes are on the crystal's structure and ground state.", "The crystal lies 9 meV per atom above another structure of this formula, a measured one (COD 1536649) in space group P4/nbm.", "The gap in r²SCAN+rVV10 is typically 20 to 30% too narrow, by our tests.", "With spin–orbit coupling a gap in r²SCAN+rVV10 is usually too narrow, so it needn't be nearer the real one than the gap without."], "structure": {"cell": {"a": 8.564, "c": 6.699}, "sites": [["Ba", "2a", 0, 0, 0], ["Al", "4c", 0, 0.5, 0], ["Te", "8j", 0.1676, 0.6676, 0.25]], "relaxed_in": "r²SCAN+rVV10", "starting_structure": "a calculated one from the Materials Project"}, "values": {"r²SCAN_gap_without_the_coupling_eV": 1.95, "r²SCAN_gap_with_the_coupling_eV": 1.73, "valence_top_at": "Γ", "conduction_bottom_at": "zone-boundary point k = (1, 0, 0)", "valence_spin_splitting_meV": 0, "valence_spin_splitting_coefficient_α_eV_Å": 0.09, "conduction_spin_splitting_meV": 0, "conduction_spin_splitting_coefficient_α_eV_Å": "under 0.05"}, "ground_state": {"method": "r²SCAN+rVV10", "program": "dft", "energy_above_hull_meV_per_atom": 9, "magnetic_order": "none"}, "notes_on_the_results": {"notes": ["Without the coupling, the valence edge at Γ has three levels within 108 meV. With it, the second pair of levels there lies 56 meV lower than the first, and the third 794 meV lower. The closest fit to one threefold level has a split-off energy of 761 meV. That doesn't count as a value, since without the coupling another level lies 596 meV lower, and the coupling here may be strong enough to mingle the two.", "Without the coupling, the conduction edge isn't a threefold level that lies clear of the other bands, so it gets no split-off energy.", "Spins at the valence edge: the band's two branches lie within 1 meV of each other. Near Γ they part by 2αk, with a linear coefficient α of 0.09 eV Å along [0 0 1] and under 0.05 across it. The spins point towards the point or away from it, in a radial pattern. Their component along any one axis makes up at most 61% of their squared length, with each direction of k weighted by its splitting squared. Rashba's pattern makes up 0% of the spins' squared length, with the same weights.", "Spins at the conduction edge: the band's two branches lie within 1 meV of each other. Near the zone-boundary point k = (1, 0, 0) they have no splitting that is linear in k, or one with a coefficient under 0.05 eV Å. The fit gives about 0.019, which is too small to be resolved here."]}, "run_times": {"this_property": ["r²SCAN single point, 2 runs (7 atoms): 5 s (45 k-points) and 11 s (192 k-points) on 4 vCPUs (AMD EPYC).", "r²SCAN single point with band energies, 2 runs (7 atoms, 45 k-points): 8 s (bands at 14 k-points) and 11 s (bands at 34 k-points) on 4 vCPUs (AMD EPYC).", "r²SCAN+SOC single point with band energies (7 atoms, 45 k-points, with a search for the band edges over many further k-points): 24 s on 16 vCPUs (AMD EPYC).", "Together these used 8.7 vCPU-minutes."]}}